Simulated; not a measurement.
{"formula": "Ba3Te2O9", "space_group": "R-3c", "property": "orbital make-up of the electronic states", "method": {"name": "r²SCAN, with Löwdin's projections of the states", "program": "our DFT code", "known_error": "In our tests on 61 crystals, our DFT code and VASP agreed within 0.05 eV on a centre and 1 point on a share nine times in ten, but another choice of orbitals often changes a share by 10 to 60% of itself, and typically moves a centre by 0.1 eV, or by 0.3 for an early metal's d and 0.7 for a metal's p."}, "notes": ["Our DFT code projects the states on free atoms' orbitals, made orthogonal by Löwdin's method, and our own script averages over energy, so counts and shares are approximate.", "A shell's centre is the mean energy of the middle 80% of its filled states, over all its element's atoms, and its marks are the means around their 10% and 90% points. Its count includes its share of the bonds, so a formally empty shell has one too.", "What a shell has below the lowest energy that is counted, as in the 2s bands of N, O and F, is left out, so its count can be short.", "Energies are from the valence-band top, and states are counted down to −12 eV, or −17 for Ba 5p and Te 5s. A shell may have gaps between its marks, so its centre is a mean and needn't be a level. Weight in a distant band can pull a mark far out, and the centre too.", "The shares of the highest filled and the lowest empty state are means over any states that are degenerate with them. Those within 0.3 eV can differ, since a flatter band nearby can outweigh that state.", "The rest of the states lies in shells that aren't named, such as most elements' outer s, or in no orbital, as between the atoms. Most metals' empty p shells aren't projected on, so their neighbours' counts and shares take in part of that weight.", "The empty d shell of Ba is projected on for the shares, and not for the counts.", "The d shell of Ba is wide enough to take in part of the neighbours' states, so its weight in the filled states can be too high.", "These states are calculated without spin–orbit coupling, which would split Ba 5p and Te 5p.", "The remaining notes are on the crystal's structure and ground state.", "The gap in r²SCAN is typically 20 to 30% too narrow, by our tests."], "structure": {"cell": {"a": 10.184, "c": 14.294}, "sites": [["Ba", "18e", 0.3389, 0, 0.25], ["Te", "12c", 0, 0, 0.1489], ["O", "18e", 0.8571, 0, 0.25], ["O", "36f", 0.0024, 0.1664, 0.4072]], "relaxed_in": "r²SCAN", "starting_structure": "a calculated one from the Alexandria database"}, "values": {"filled_shells": {"Ba 5p": {"electrons_per_atom": 5.9, "centre_eV": -10.39, "lower_mark_eV": -10.6, "upper_mark_eV": -9.6}, "Te 5s": {"electrons_per_atom": 0.7, "centre_eV": -8.78, "lower_mark_eV": -9.8, "upper_mark_eV": -7.9}, "Te 5p": {"electrons_per_atom": 1.3, "centre_eV": -4.69, "lower_mark_eV": -5.6, "upper_mark_eV": -3.6}, "O 2p": {"electrons_per_atom": 5.1, "centre_eV": -1.83, "lower_mark_eV": -5.3, "upper_mark_eV": -0.4}}, "shares_within_0.3_eV_of_the_valence_band_top_percent": {"O 2p": 97, "Ba 5d": 2, "the rest": 2}, "shares_within_0.3_eV_of_the_conduction_band_bottom_percent": {"O 2p": 37, "Te 5s": 25, "Ba 5d": 5, "the rest": 34}, "shares_of_the_highest_filled_state_percent": {"O 2p": 99, "the rest": 1}, "shares_of_the_lowest_empty_state_percent": {"O 2p": 33, "Te 5s": 24, "Ba 5d": 5, "the rest": 38}}, "ground_state": {"method": "r²SCAN", "program": "our DFT code", "energy_above_hull_meV_per_atom": 7, "magnetic_order": "none"}, "notes_on_the_results": {"notes": ["The highest energy at which Ba 5p holds most of the states is −10.07 eV, and the next band begins 0.75 eV above that.", "The remaining notes are on the crystal's structure and ground state.", "The crystal lies 7 meV per atom above another structure of this formula, a measured one (COD 1524605) in space group P6_3/mmc."]}, "run_times": {"this_property": ["Our DFT code, r²SCAN single point with density of states, 2 runs (28 atoms, 4×4×4 k-mesh, 8×8×8 k-mesh for the density of states): 37 to 45 s each on 16 vCPUs (AMD EPYC).", "Of these, the runs added for the analysis of the shells (methods run: r²SCAN) used 9.9 vCPU-minutes.", "Of these, the runs added for the analysis of the band edges (methods run: r²SCAN) used 12 vCPU-minutes.", "A calculation may also rest on runs that weren't added for it."]}}